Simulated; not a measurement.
{"formula": "BaAg2ZnAl", "space_group": "Imm2", "property": "Bader charges", "method": {"name": "r²SCAN, with Bader's analysis of the density", "program": "our DFT code", "known_error": "In our tests on over 100 crystals, our DFT code's and VASP's mean charges of an element differed by 0.01 e in the median, and by about 0.3 e at most, in perchlorates, where our DFT code's match a calculation with all the electrons."}, "notes": ["Sites are numbered by element in the order of the structure's list, and are given only where an element's atoms differ by 0.05 e or more.", "A Bader charge is not an oxidation state: in a salt it's usually smaller, and in an alloy it also counts how the atoms share the space.", "Our own script averages the atoms' charges, and gives any maximum of the density on a bond between two like atoms of a non-metal or metalloid to those atoms.", "Electrons between the atoms, as in an electride, count as an atom's unless the density has a maximum there."], "structure": {"cell": {"a": 4.511, "b": 4.596, "c": 11.337}, "sites": [["Ba", "2a", 0, 0, 0], ["Ag", "2a", 0, 0, 0.3819], ["Ag", "2b", 0, 0.5, 0.2433], ["Zn", "2a", 0, 0, 0.6255], ["Al", "2b", 0, 0.5, 0.7484]], "relaxed_in": "r²SCAN", "starting_structure": "a calculated one from the Alexandria database"}, "values": {"mean_charges_e": {"Ba": 1.26, "Ag": -0.64, "Zn": -0.45, "Al": 0.47}, "charges_of_unlike_sites_e": {"Ag1": -0.86, "Ag2": -0.42}, "mean_basin_volumes_Å3": {"Ba": 27.0, "Ag": 25.1, "Zn": 21.6, "Al": 18.7}}, "ground_state": {"method": "r²SCAN", "program": "our DFT code", "energy_above_hull_meV_per_atom": 91, "magnetic_order": "none"}, "run_times": {"this_property": ["Our DFT code, r²SCAN single point with Bader charges (5 atoms, 864 k-points): 53 s on 4 vCPUs (Intel Xeon)."]}}